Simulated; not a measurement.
{"formula": "Sr3Ni2Ga3", "space_group": "C2/m", "property": "electric field gradients and quadrupole couplings", "method": {"name": "r²SCAN", "program": "our DFT code", "known_error": "In our tests on 74 crystals, 83 quadrupole couplings of various elements lay typically 10% from the measured ones, and within 25% four times in five, though small ones can be far off."}, "notes": ["The gradients are for atoms at rest. Vzz is the tensor's principal value of largest size. A coupling is the size of eQVzz/h, for the isotope's tabulated quadrupole moment Q (Stone, IAEA, INDC(NDS)-0833, 2021). A site's number counts its element's sites in the structure's order.", "The gradient at Ni is less sure than the known error says. In our repeats of gradients over 0.3 × 10²¹ V/m² that passed our other checks, our DFT code's and VASP's sizes differed by over a quarter at 17 of 48 sites of Ni and 12 of 44 of Ir, against 4% of all others."], "caution": "Some of these results are doubtful; see the notes after them.", "values": {"sites": {"Sr1": {"Vzz_1e21_V_per_m2": 2.0, "asymmetry": 0.06, "isotope": "87Sr", "quadrupole_coupling_size_MHz": 14.7, "highest_NQR_line_MHz": 2.46}, "Sr2": {"Vzz_1e21_V_per_m2": -4.84, "asymmetry": 0.18, "isotope": "87Sr", "quadrupole_coupling_size_MHz": 35.7, "highest_NQR_line_MHz": 5.93}, "Ni": {"Vzz_1e21_V_per_m2": 3.51, "asymmetry": 0.01, "isotope": "61Ni", "quadrupole_coupling_size_MHz": 13.7, "highest_NQR_line_MHz": 6.87}, "Ga1": {"Vzz_1e21_V_per_m2": 1.29, "asymmetry": 0.33, "Vzz_axis": "at 38° to its shortest bond (to Sr)", "isotope": "69Ga", "quadrupole_coupling_size_MHz": 5.34, "highest_NQR_line_MHz": 2.72}, "Ga2": {"Vzz_1e21_V_per_m2": 9.2, "asymmetry": 0.72, "Vzz_axis": "at 83° to its shortest bond (to Ni)", "isotope": "69Ga", "quadrupole_coupling_size_MHz": 38.0, "highest_NQR_line_MHz": 20.6}}}, "structure": {"cell": {"a": 17.408, "b": 4.094, "c": 5.533, "beta": 99.41}, "sites": [["Sr", "2a", 0, 0, 0], ["Sr", "4i", 0.1549, 0, 0.5649], ["Ni", "4i", 0.2217, 0, 0.0762], ["Ga", "2d", 0, 0.5, 0.5], ["Ga", "4i", 0.3455, 0, 0.9324]], "relaxed_in": "r²SCAN", "starting_structure": "a calculated one from the Alexandria database"}, "ground_state": {"method": "r²SCAN", "program": "our DFT code", "energy_above_hull_meV_per_atom": 47, "magnetic_order": "none"}, "notes_on_the_results": {"notes": ["At Ga1, a coarser mesh of k-points changes the gradient by 9%.", "By Löwdin's projections, Ga1's p orbital along the axis of Vzz holds 0.66 electrons, and the two across it 0.71 each on average; Ga2's p orbital along the axis of Vzz holds 0.74 electrons, and the two across it 0.83 each on average. These counts move charge from anions to cations, so they compare only between sites with like neighbours, and to about 0.03 electron. In our tests an imbalance of under 0.2 electron followed the gradient poorly.", "At Sr1, Sr2 and Ni, a coarser mesh of k-points may change the gradient by up to a quarter, or by 0.04 × 10²¹ V/m² where it is small."]}, "run_times": {"this_property": ["Our DFT code, r²SCAN single point with electric field gradients, 2 runs (8 atoms): 18 s (1,080 k-points) and 29 s (2,080 k-points) on 16 vCPUs (AMD EPYC).", "Our DFT code, r²SCAN single point (8 atoms, 540 k-points): 16 s on 16 vCPUs (AMD EPYC).", "Together these used 17 vCPU-minutes."]}}